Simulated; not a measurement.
{"series": "Responses to fields and strains: GaN with 8 Sc on cation sites, in a cell of 48 formula units, stress-free", "what_changes": "the dopants' arrangement", "about": "These values are gathered from the members' own records, and the series may have further members that aren't given here. A pair of members is compared in the methods that have both. The methods disagree on it if two put it in opposite orders, each by more than any stated margin, and it's otherwise too close to tell if one is within that margin. Signs are counted likewise. A percentage is null where the mean size is within the margin. Agreement between methods doesn't show that they're right.", "quantities": [{"quantity": "the wurtzite phase's static permittivity along c", "methods_and_checks": ["DFT, for one domain at 0 K, from structures that the learned potential PET-MAD proposed. Each functional has its own relaxations. Against measurements, the static permittivity of stress-free cells in r²SCAN+rVV10 had errors of +0 to +1% (2 values) in GaN."], "members": [{"member": "in quasi-random arrangement 1", "r²SCAN+rVV10": 11.7, "r²SCAN": 11.78, "PBEsol": 12.37, "LDA": 11.94, "HSE06": 11.39}, {"member": "in quasi-random arrangement 2", "r²SCAN+rVV10": 11.63, "r²SCAN": 11.71, "PBEsol": 12.31, "LDA": 11.88, "HSE06": 11.32}, {"member": "in quasi-random arrangement 3", "r²SCAN+rVV10": 11.55, "r²SCAN": 11.64, "PBEsol": 12.22, "LDA": 11.79, "HSE06": 11.25}, {"member": "in quasi-random arrangement 4", "r²SCAN+rVV10": 11.7, "r²SCAN": 11.79, "PBEsol": 12.37, "LDA": 11.94, "HSE06": 11.39}, {"member": "filling adjacent basal planes in turn", "r²SCAN+rVV10": 11.14, "r²SCAN": 11.23, "PBEsol": 11.85, "LDA": 11.43, "HSE06": 10.86}, {"member": "confined to every second basal plane", "r²SCAN+rVV10": 11.42, "r²SCAN": 11.51, "PBEsol": 12.11, "LDA": 11.69, "HSE06": 11.13}, {"member": "filling whole columns along c", "r²SCAN+rVV10": 11.6, "r²SCAN": 11.69, "PBEsol": 12.27, "LDA": 11.85, "HSE06": 11.3}], "agreement": {"margin": 0.05, "all methods": {"on_each_member's_sign": {"agree": 7, "disagree": 0}, "on_each_pair's_order": {"agree": 18, "disagree": 0, "too_close_to_tell": 3}}, "r²SCAN against r²SCAN+rVV10": {"on_each_member's_sign": {"agree": 7, "disagree": 0}, "on_each_pair's_order": {"agree": 18, "disagree": 0, "too_close_to_tell": 3}, "mean_difference": 0.0871, "mean_absolute_difference_as_percent_of_the_mean_size": 0.8, "mean_absolute_difference_in_changes_between_members_as_percent_of_their_mean_size": 2.2}, "PBEsol against r²SCAN+rVV10": {"on_each_member's_sign": {"agree": 7, "disagree": 0}, "on_each_pair's_order": {"agree": 18, "disagree": 0, "too_close_to_tell": 3}, "mean_difference": 0.68, "mean_absolute_difference_as_percent_of_the_mean_size": 5.9, "mean_absolute_difference_in_changes_between_members_as_percent_of_their_mean_size": 7.3}, "LDA against r²SCAN+rVV10": {"on_each_member's_sign": {"agree": 7, "disagree": 0}, "on_each_pair's_order": {"agree": 18, "disagree": 0, "too_close_to_tell": 3}, "mean_difference": 0.254, "mean_absolute_difference_as_percent_of_the_mean_size": 2.2, "mean_absolute_difference_in_changes_between_members_as_percent_of_their_mean_size": 9.5}, "HSE06 against r²SCAN+rVV10": {"on_each_member's_sign": {"agree": 7, "disagree": 0}, "on_each_pair's_order": {"agree": 18, "disagree": 0, "too_close_to_tell": 3}, "mean_difference": -0.3, "mean_absolute_difference_as_percent_of_the_mean_size": 2.6, "mean_absolute_difference_in_changes_between_members_as_percent_of_their_mean_size": 6.0}}}, {"quantity": "the wurtzite phase's e33, in C/m²", "methods_and_checks": ["DFT, for one domain at 0 K, from structures that the learned potential PET-MAD proposed. Each functional has its own relaxations. This quantity wasn't checked against measurements in GaN."], "members": [{"member": "in quasi-random arrangement 1", "r²SCAN+rVV10": 1.21, "r²SCAN": 1.13, "PBEsol": 1.16, "LDA": 1.24, "HSE06": 1.17}, {"member": "in quasi-random arrangement 2", "r²SCAN+rVV10": 1.17, "r²SCAN": 1.1, "PBEsol": 1.13, "LDA": 1.21, "HSE06": 1.14}, {"member": "in quasi-random arrangement 3", "r²SCAN+rVV10": 1.14, "r²SCAN": 1.06, "PBEsol": 1.09, "LDA": 1.16, "HSE06": 1.1}, {"member": "in quasi-random arrangement 4", "r²SCAN+rVV10": 1.2, "r²SCAN": 1.12, "PBEsol": 1.15, "LDA": 1.23, "HSE06": 1.16}, {"member": "filling adjacent basal planes in turn", "r²SCAN+rVV10": 0.86, "r²SCAN": 0.79, "PBEsol": 0.82, "LDA": 0.88, "HSE06": 0.84}, {"member": "confined to every second basal plane", "r²SCAN+rVV10": 1.08, "r²SCAN": 1.01, "PBEsol": 1.03, "LDA": 1.11, "HSE06": 1.05}, {"member": "filling whole columns along c", "r²SCAN+rVV10": 1.21, "r²SCAN": 1.14, "PBEsol": 1.17, "LDA": 1.25, "HSE06": 1.17}], "agreement": {"margin": 0.015, "all methods": {"on_each_member's_sign": {"agree": 7, "disagree": 0}, "on_each_pair's_order": {"agree": 18, "disagree": 0, "too_close_to_tell": 3}}, "r²SCAN against r²SCAN+rVV10": {"on_each_member's_sign": {"agree": 7, "disagree": 0}, "on_each_pair's_order": {"agree": 18, "disagree": 0, "too_close_to_tell": 3}, "mean_difference": -0.0743, "mean_absolute_difference_as_percent_of_the_mean_size": 6.6, "mean_absolute_difference_in_changes_between_members_as_percent_of_their_mean_size": 4.4}, "PBEsol against r²SCAN+rVV10": {"on_each_member's_sign": {"agree": 7, "disagree": 0}, "on_each_pair's_order": {"agree": 18, "disagree": 0, "too_close_to_tell": 3}, "mean_difference": -0.0457, "mean_absolute_difference_as_percent_of_the_mean_size": 4.1, "mean_absolute_difference_in_changes_between_members_as_percent_of_their_mean_size": 4.4}, "LDA against r²SCAN+rVV10": {"on_each_member's_sign": {"agree": 7, "disagree": 0}, "on_each_pair's_order": {"agree": 18, "disagree": 0, "too_close_to_tell": 3}, "mean_difference": 0.03, "mean_absolute_difference_as_percent_of_the_mean_size": 2.7, "mean_absolute_difference_in_changes_between_members_as_percent_of_their_mean_size": 7.3}, "HSE06 against r²SCAN+rVV10": {"on_each_member's_sign": {"agree": 7, "disagree": 0}, "on_each_pair's_order": {"agree": 18, "disagree": 0, "too_close_to_tell": 3}, "mean_difference": -0.0343, "mean_absolute_difference_as_percent_of_the_mean_size": 3.0, "mean_absolute_difference_in_changes_between_members_as_percent_of_their_mean_size": 6.6}}}, {"quantity": "the wurtzite phase's d33 with its plane clamped, in pm/V", "methods_and_checks": ["DFT, for one domain at 0 K, from structures that the learned potential PET-MAD proposed. Each functional has its own relaxations. This quantity wasn't checked against measurements in GaN."], "members": [{"member": "in quasi-random arrangement 1", "r²SCAN+rVV10": 3.89, "r²SCAN": 3.67, "PBEsol": 3.95, "LDA": 3.98, "HSE06": 3.74}, {"member": "in quasi-random arrangement 2", "r²SCAN+rVV10": 3.74, "r²SCAN": 3.52, "PBEsol": 3.79, "LDA": 3.83, "HSE06": 3.6}, {"member": "in quasi-random arrangement 3", "r²SCAN+rVV10": 3.59, "r²SCAN": 3.39, "PBEsol": 3.64, "LDA": 3.65, "HSE06": 3.48}, {"member": "in quasi-random arrangement 4", "r²SCAN+rVV10": 3.91, "r²SCAN": 3.67, "PBEsol": 3.93, "LDA": 3.97, "HSE06": 3.74}, {"member": "filling adjacent basal planes in turn", "r²SCAN+rVV10": 2.54, "r²SCAN": 2.37, "PBEsol": 2.57, "LDA": 2.58, "HSE06": 2.49}, {"member": "confined to every second basal plane", "r²SCAN+rVV10": 3.36, "r²SCAN": 3.16, "PBEsol": 3.39, "LDA": 3.41, "HSE06": 3.26}, {"member": "filling whole columns along c", "r²SCAN+rVV10": 3.78, "r²SCAN": 3.58, "PBEsol": 3.86, "LDA": 3.87, "HSE06": 3.66}], "agreement": {"margin": 0.05, "all methods": {"on_each_member's_sign": {"agree": 7, "disagree": 0}, "on_each_pair's_order": {"agree": 19, "disagree": 0, "too_close_to_tell": 2}}, "r²SCAN against r²SCAN+rVV10": {"on_each_member's_sign": {"agree": 7, "disagree": 0}, "on_each_pair's_order": {"agree": 19, "disagree": 0, "too_close_to_tell": 2}, "mean_difference": -0.207, "mean_absolute_difference_as_percent_of_the_mean_size": 5.8, "mean_absolute_difference_in_changes_between_members_as_percent_of_their_mean_size": 5.0}, "PBEsol against r²SCAN+rVV10": {"on_each_member's_sign": {"agree": 7, "disagree": 0}, "on_each_pair's_order": {"agree": 19, "disagree": 0, "too_close_to_tell": 2}, "mean_difference": 0.0457, "mean_absolute_difference_as_percent_of_the_mean_size": 1.3, "mean_absolute_difference_in_changes_between_members_as_percent_of_their_mean_size": 4.9}, "LDA against r²SCAN+rVV10": {"on_each_member's_sign": {"agree": 7, "disagree": 0}, "on_each_pair's_order": {"agree": 19, "disagree": 0, "too_close_to_tell": 2}, "mean_difference": 0.0686, "mean_absolute_difference_as_percent_of_the_mean_size": 1.9, "mean_absolute_difference_in_changes_between_members_as_percent_of_their_mean_size": 4.9}, "HSE06 against r²SCAN+rVV10": {"on_each_member's_sign": {"agree": 7, "disagree": 0}, "on_each_pair's_order": {"agree": 19, "disagree": 0, "too_close_to_tell": 2}, "mean_difference": -0.12, "mean_absolute_difference_as_percent_of_the_mean_size": 3.4, "mean_absolute_difference_in_changes_between_members_as_percent_of_their_mean_size": 9.1}}}, {"quantity": "the wurtzite phase's thickness coupling kt², in %", "methods_and_checks": ["DFT, for one domain at 0 K, from structures that the learned potential PET-MAD proposed. Each functional has its own relaxations. This quantity wasn't checked against measurements in GaN."], "members": [{"member": "in quasi-random arrangement 1", "r²SCAN+rVV10": 4.3, "r²SCAN": 3.8, "PBEsol": 4.0, "LDA": 4.5, "HSE06": 4.2}, {"member": "in quasi-random arrangement 2", "r²SCAN+rVV10": 4.1, "r²SCAN": 3.6, "PBEsol": 3.8, "LDA": 4.2, "HSE06": 3.9}, {"member": "in quasi-random arrangement 3", "r²SCAN+rVV10": 3.8, "r²SCAN": 3.4, "PBEsol": 3.5, "LDA": 3.9, "HSE06": 3.7}, {"member": "in quasi-random arrangement 4", "r²SCAN+rVV10": 4.3, "r²SCAN": 3.8, "PBEsol": 4.0, "LDA": 4.4, "HSE06": 4.1}, {"member": "filling adjacent basal planes in turn", "r²SCAN+rVV10": 2.2, "r²SCAN": 1.9, "PBEsol": 2.0, "LDA": 2.2, "HSE06": 2.1}, {"member": "confined to every second basal plane", "r²SCAN+rVV10": 3.5, "r²SCAN": 3.0, "PBEsol": 3.2, "LDA": 3.5, "HSE06": 3.4}, {"member": "filling whole columns along c", "r²SCAN+rVV10": 4.3, "r²SCAN": 3.8, "PBEsol": 4.0, "LDA": 4.4, "HSE06": 4.1}], "agreement": {"margin": 0.15, "all methods": {"on_each_member's_sign": {"agree": 7, "disagree": 0}, "on_each_pair's_order": {"agree": 18, "disagree": 0, "too_close_to_tell": 3}}, "r²SCAN against r²SCAN+rVV10": {"on_each_member's_sign": {"agree": 7, "disagree": 0}, "on_each_pair's_order": {"agree": 18, "disagree": 0, "too_close_to_tell": 3}, "mean_difference": -0.457, "mean_absolute_difference_as_percent_of_the_mean_size": 12.1, "mean_absolute_difference_in_changes_between_members_as_percent_of_their_mean_size": 9.5}, "PBEsol against r²SCAN+rVV10": {"on_each_member's_sign": {"agree": 7, "disagree": 0}, "on_each_pair's_order": {"agree": 18, "disagree": 0, "too_close_to_tell": 3}, "mean_difference": -0.286, "mean_absolute_difference_as_percent_of_the_mean_size": 7.5, "mean_absolute_difference_in_changes_between_members_as_percent_of_their_mean_size": 3.6}, "LDA against r²SCAN+rVV10": {"on_each_member's_sign": {"agree": 7, "disagree": 0}, "on_each_pair's_order": {"agree": 18, "disagree": 0, "too_close_to_tell": 3}, "mean_difference": 0.0857, "mean_absolute_difference_as_percent_of_the_mean_size": 2.3, "mean_absolute_difference_in_changes_between_members_as_percent_of_their_mean_size": 9.5}, "HSE06 against r²SCAN+rVV10": {"on_each_member's_sign": {"agree": 7, "disagree": 0}, "on_each_pair's_order": {"agree": 18, "disagree": 0, "too_close_to_tell": 3}, "mean_difference": -0.143, "mean_absolute_difference_as_percent_of_the_mean_size": 3.8, "mean_absolute_difference_in_changes_between_members_as_percent_of_their_mean_size": 7.1}}}, {"quantity": "the wurtzite phase's C33, in GPa", "methods_and_checks": ["DFT, for one domain at 0 K, from structures that the learned potential PET-MAD proposed. Each functional has its own relaxations. Against measurements, the stiffness of stress-free cells in r²SCAN+rVV10 had errors of −2 to +5% (5 values) in GaN."], "members": [{"member": "in quasi-random arrangement 1", "r²SCAN+rVV10": 310.0, "r²SCAN": 309.0, "PBEsol": 294.0, "LDA": 312.0, "HSE06": 312.0}, {"member": "in quasi-random arrangement 2", "r²SCAN+rVV10": 313.0, "r²SCAN": 312.0, "PBEsol": 297.0, "LDA": 315.0, "HSE06": 315.0}, {"member": "in quasi-random arrangement 3", "r²SCAN+rVV10": 316.0, "r²SCAN": 314.0, "PBEsol": 300.0, "LDA": 319.0, "HSE06": 317.0}, {"member": "in quasi-random arrangement 4", "r²SCAN+rVV10": 308.0, "r²SCAN": 306.0, "PBEsol": 293.0, "LDA": 310.0, "HSE06": 310.0}, {"member": "filling adjacent basal planes in turn", "r²SCAN+rVV10": 338.0, "r²SCAN": 335.0, "PBEsol": 320.0, "LDA": 341.0, "HSE06": 338.0}, {"member": "confined to every second basal plane", "r²SCAN+rVV10": 322.0, "r²SCAN": 320.0, "PBEsol": 305.0, "LDA": 324.0, "HSE06": 322.0}, {"member": "filling whole columns along c", "r²SCAN+rVV10": 321.0, "r²SCAN": 318.0, "PBEsol": 303.0, "LDA": 323.0, "HSE06": 321.0}], "agreement": {"margin": 1.5, "all methods": {"on_each_member's_sign": {"agree": 7, "disagree": 0}, "on_each_pair's_order": {"agree": 19, "disagree": 0, "too_close_to_tell": 2}}, "r²SCAN against r²SCAN+rVV10": {"on_each_member's_sign": {"agree": 7, "disagree": 0}, "on_each_pair's_order": {"agree": 20, "disagree": 0, "too_close_to_tell": 1}, "mean_difference": -2.0, "mean_absolute_difference_as_percent_of_the_mean_size": 0.6, "mean_absolute_difference_in_changes_between_members_as_percent_of_their_mean_size": 8.2}, "PBEsol against r²SCAN+rVV10": {"on_each_member's_sign": {"agree": 7, "disagree": 0}, "on_each_pair's_order": {"agree": 19, "disagree": 0, "too_close_to_tell": 2}, "mean_difference": -16.6, "mean_absolute_difference_as_percent_of_the_mean_size": 5.2, "mean_absolute_difference_in_changes_between_members_as_percent_of_their_mean_size": 11.5}, "LDA against r²SCAN+rVV10": {"on_each_member's_sign": {"agree": 7, "disagree": 0}, "on_each_pair's_order": {"agree": 20, "disagree": 0, "too_close_to_tell": 1}, "mean_difference": 2.29, "mean_absolute_difference_as_percent_of_the_mean_size": 0.7, "mean_absolute_difference_in_changes_between_members_as_percent_of_their_mean_size": 4.1}, "HSE06 against r²SCAN+rVV10": {"on_each_member's_sign": {"agree": 7, "disagree": 0}, "on_each_pair's_order": {"agree": 20, "disagree": 0, "too_close_to_tell": 1}, "mean_difference": 1.0, "mean_absolute_difference_as_percent_of_the_mean_size": 0.3, "mean_absolute_difference_in_changes_between_members_as_percent_of_their_mean_size": 9.8}}}]}